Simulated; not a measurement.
{"formula": "SiOCl2", "space_group": "P-1", "property": "spin–orbit splittings at the band edges", "method": {"name": "r²SCAN with spin–orbit coupling", "program": "dft", "known_error": "In our tests on 11 semiconductors with no atom heavier than tellurium, r²SCAN's split-off energies were typically 5% under the measured ones (in Carrier and Wei, arXiv:cond-mat/0403409), while its gaps are usually too narrow, and its spin splittings have had only one test against measurement (Sakano et al., arXiv:1205.3005)."}, "notes": ["The bands, and so the gap, were made self-consistent with spin–orbit coupling, with no atom moved.", "The crystal has an inversion, which with time reversal keeps every level twofold, so no band's spins are split.", "Coordinates of k are in the reciprocal axes of the conventional cell.", "The remaining notes are on the crystal's structure and ground state.", "A real form can lie above another if it is made at high pressure or temperature. DFT can also misrank two forms, as r²SCAN puts rutile above anatase, and hcp Co above bcc.", "In a crystal of molecules, the gap in r²SCAN+rVV10 was typically 35 to 45% narrower than by G₀W₀ in our tests."], "values": {"r²SCAN_gap_without_the_coupling_eV": 6.31, "r²SCAN_gap_with_the_coupling_eV": 6.31, "valence_top_at": "near k = (−0.17, 0.42, 0.08)", "conduction_bottom_at": "Γ", "valence_spin_splitting_meV": 0, "valence_spin_splitting_coefficient_α_eV_Å": 0, "conduction_spin_splitting_meV": 0, "conduction_spin_splitting_coefficient_α_eV_Å": 0}, "structure": {"cell": {"a": 6.316, "b": 8.544, "c": 10.987, "alpha": 78.05, "beta": 78.21, "gamma": 73.6}, "sites": [["Si", "2i", 0.0115, 0.4952, 0.2995], ["Si", "2i", 0.0194, 0.7277, 0.0577], ["Si", "2i", 0.0638, 0.8328, 0.2909], ["O", "2i", 0.0183, 0.5515, 0.1485], ["O", "2i", 0.0395, 0.8553, 0.1435], ["O", "2i", 0.0397, 0.6484, 0.3561], ["Cl", "2i", 0.1788, -0.0035, 0.6246], ["Cl", "2i", 0.263, 0.2945, 0.3349], ["Cl", "2i", 0.2671, 0.1845, 0.015], ["Cl", "2i", 0.2828, 0.5564, 0.6209], ["Cl", "2i", 0.283, 0.6977, 0.9187], ["Cl", "2i", 0.3649, 0.8584, 0.3061]], "relaxed_in": "r²SCAN+rVV10", "starting_structure": "a measured one from the Crystallography Open Database"}, "ground_state": {"method": "r²SCAN+rVV10", "program": "dft", "energy_above_hull_meV_per_atom": 38, "magnetic_order": "none"}, "notes_on_the_results": {"notes": ["Without the coupling, neither edge is a threefold level that lies clear of the other bands, so no split-off energy is given.", "The remaining notes are on the crystal's structure and ground state.", "Another structure of this formula, a measured one (COD 7028093) in space group P-1 too, made of separate Si₄O₄Cl₈ molecules, lies 22 meV per atom below the crystal."]}, "run_times": {"this_property": ["r²SCAN single point (24 atoms, 18 k-points): 12 s on 4 vCPUs (AMD EPYC).", "r²SCAN single point (24 atoms, 72 k-points): 9 s on 16 vCPUs (AMD EPYC).", "r²SCAN single point with band energies, 3 runs (24 atoms, 18 k-points): from 8 s (bands at 15 k-points) to 21 s (bands at 110 k-points) on 16 vCPUs (AMD EPYC), summing to 41 s.", "r²SCAN+SOC single point with band energies (24 atoms, 18 k-points, with a search for the band edges over many further k-points): 22 s on 16 vCPUs (AMD EPYC).", "Together these used 20 vCPU-minutes."]}}